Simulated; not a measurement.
{"material": "rutile TiO₂ with 1 Mg for Ti and 1 O vacancy in 8 formula units, in the lowest arrangement found, stress-free", "wanted": "its energy against competing phases", "series": ["rutile TiO₂ with n times 1 Mg for Ti and 1 O vacancy, in the lowest arrangement found, stress-free: the share changes", "rutile TiO₂ with 1 M for Ti and 1 O vacancy in 8 formula units, in the lowest arrangement found, stress-free: M changes", "rutile TiO₂ with 1 Mg for Ti in 8 formula units, made neutral, in the lowest arrangement found, stress-free: what makes it neutral changes"], "method": "Plane-wave PAW DFT in VASP 6.6.1 (a patched build, r10), at 0 K and without spin, in a neutral periodic cell, Ti₇MgO₁₅. It has a cutoff of 600 eV, mostly the GW potentials, a correction for Pulay stress, and 16 k-points, moved a quarter of a step off Γ. The learned potential PET-MAD relaxed all 5 distinct arrangements of the added and missing atoms. It then searched for distortions from 184 shaken starts, and PBEsol relaxed its lowest 3 minima and went on from the lowest. The arrangements had two searches, of which the second and longer favoured symmetric ones, and replaced the first only if PBEsol put it 3 meV per formula unit lower. Each functional relaxed the atoms and the lattice itself, and went on downhill wherever a vibration at Γ was unstable, alone or with a strain, whose stiffness was taken from the learned potential. So only distortions with this cell's period were tried. Each other phase has its own search and relaxations, in a cell and on a k-mesh of its own. The α-PbO₂-type and brookite cells had no test of their vibrations in DFT. HSE06's energies are for the r²SCAN+rVV10 structures, as PBEsol's on a fine k-mesh plus the hybrid's change from it on a coarse one.", "definitions": "A formula unit is that of the undoped host, TiO₂, with its share of any added or missing atoms. Energies have no zero-point or thermal part, and no surfaces. A cell's framework is the bonds of the cations on Ti's sites, up to 1.3 times each one's mean length. The cell counts as its phase while it keeps most of the ideal framework's bonds, gains few others, and keeps roughly its shape, so it may be tilted, distorted, or rebuilt around a dopant. Coordinations are Hoppe's effective ones.", "known_errors": ["Against measurements, where the first method is judged by marks that were set beforehand.", "The enthalpy from undoped rutile to anatase, brookite and α-PbO₂-type TiO₂, in r²SCAN+rVV10, PBEsol, the LDA and HSE06: 3 changes are off by 169%, 287%, 240% and 305% of their mean size (mark 50%); the sign is right in 0, 0, 0 and 0 of 3 (mark 100%). That misses.", "Every method here puts undoped anatase, brookite and α-PbO₂-type TiO₂ below rutile, though all three are measured to lie above it.", "In four cases, finer k-meshes moved these energies by up to 1.5 meV per formula unit (6% of that difference), and HSE06's by up to 4 meV (1% of that one).", "A doped cell is one arrangement, and not an average over them. So the arrangement, and the cell's shape, can decide the sign of a change, and of a trend with the share.", "The learned potential slightly favours polar forms. Of the first 135 cells that were searched again from another seed, two ended lower, by 1 and 4 meV per formula unit. "], "doubts": ["Some of these results are doubtful; see the notes after them."], "the anatase phase's energy over the rutile one's, in meV per formula unit": {"r²SCAN+rVV10": 5.4, "PBEsol": -51.6, "LDA": -10.4, "HSE06": -92.2, "methods_agree_on_the_sign": "no"}, "the α-PbO₂-type phase's energy over the rutile one's, in meV per formula unit": {"r²SCAN+rVV10": 5.6, "PBEsol": 7.4, "LDA": 3.3, "HSE06": 20.7, "methods_agree_on_the_sign": "yes"}, "the brookite phase's energy over the rutile one's, in meV per formula unit": {"r²SCAN+rVV10": -14.0, "PBEsol": -46.8, "LDA": -16.1, "HSE06": -66.2, "methods_agree_on_the_sign": "yes"}, "changes": {"from": "rutile TiO₂, stress-free", "the anatase phase's energy over the rutile one's, in meV per formula unit": {"r²SCAN+rVV10": 9.7, "PBEsol": 11.2, "LDA": 24.2, "HSE06": -0.9, "methods_agree_on_the_sign": "too close to tell"}, "the α-PbO₂-type phase's energy over the rutile one's, in meV per formula unit": {"r²SCAN+rVV10": 32.2, "PBEsol": 29.8, "LDA": 31.8, "HSE06": 26.9, "methods_agree_on_the_sign": "yes"}, "the brookite phase's energy over the rutile one's, in meV per formula unit": {"r²SCAN+rVV10": 1.7, "PBEsol": -5.5, "LDA": 15.3, "HSE06": -25.4, "methods_agree_on_the_sign": "no"}}, "each_phase_in_r²SCAN+rVV10": {"rutile": {"space_group": "Cm", "a_b_c_A": [4.599, 4.599, 2.982], "volume_per_formula_unit_A3": 31.53, "mean_bond_A_and_coordination": {"Mg": [1.989, 5.0], "Ti": [1.931, 5.4]}, "framework's_bonds": {"ideal": 45, "lost": 0, "new": 0}, "largest_shift_from_an_ideal_site_A": 0.4, "HSE06_gap_eV": 3.78}, "anatase": {"space_group": "Cm", "a_b_c_A": [3.865, 3.725, 9.839], "volume_per_formula_unit_A3": 35.39, "mean_bond_A_and_coordination": {"Ti": [1.916, 5.4], "Mg": [2.014, 4.8]}, "framework's_bonds": {"ideal": 45, "lost": 1, "new": 0}, "largest_shift_from_an_ideal_site_A": 1.04, "HSE06_gap_eV": 3.99}, "α-PbO₂-type": {"space_group": "P1", "a_b_c_A": [4.557, 5.508, 4.953], "volume_per_formula_unit_A3": 31.06, "mean_bond_A_and_coordination": {"Ti": [1.92, 5.2], "Mg": [1.997, 4.8]}, "framework's_bonds": {"ideal": 45, "lost": 0, "new": 0}, "largest_shift_from_an_ideal_site_A": 0.4, "HSE06_gap_eV": 4.23}, "brookite": {"space_group": "P1", "a_b_c_A": [9.358, 5.57, 5.178], "volume_per_formula_unit_A3": 33.67, "mean_bond_A_and_coordination": {"Mg": [2.062, 5.9], "Ti": [1.904, 5.0]}, "framework's_bonds": {"ideal": 45, "lost": 1, "new": 0}, "largest_shift_from_an_ideal_site_A": 0.9, "HSE06_gap_eV": 4.21}}, "notes_on_the_results": {"doubts": ["From some starts the learned potential relaxed the anatase cell into another structure, which it put about 33 meV per formula unit lower, so that cell is probably only metastable."]}, "run_times": ["a search with the learned potential PET-MAD, 4 runs (23 atoms): 64 to 147 s each on 16 vCPUs (AMD EPYC, Intel Xeon).", "a search with the learned potential PET-MAD, 4 runs (23 atoms): 111 to 199 s each on 32 vCPUs (AMD EPYC).", "PBEsol relaxation in VASP, 17 runs (23 atoms): 82 to 376 s each on 16 vCPUs (AMD EPYC, Intel Xeon).", "PBEsol forces on displaced atoms in VASP, 9 runs (23 atoms): 739 to 1,639 s each on 16 vCPUs (AMD EPYC, Intel Xeon).", "r²SCAN+rVV10 relaxation in VASP, 4 runs (23 atoms): 333 to 1,300 s each on 16 vCPUs (AMD EPYC, Intel Xeon).", "PBEsol permittivity and Born charges by perturbation theory in VASP, 3 runs (23 atoms): 583 to 1,073 s each on 16 vCPUs (AMD EPYC, Intel Xeon).", "r²SCAN+rVV10 forces on displaced atoms in VASP, 8 runs (23 atoms): 592 to 1,053 s each on 16 vCPUs (AMD EPYC, Intel Xeon).", "r²SCAN+rVV10 relaxation under constant forces in VASP, 2 runs (23 atoms): 1,218 to 1,220 s each on 16 vCPUs (AMD EPYC).", "r²SCAN+rVV10 levels on a fine mesh in VASP (23 atoms): 459 s on 16 vCPUs (AMD EPYC).", "PBEsol relaxation under constant forces in VASP, 2 runs (23 atoms): 226 to 276 s each on 16 vCPUs (Intel Xeon).", "PBEsol levels on a fine mesh in VASP, 5 runs (23 atoms): 239 to 443 s each on 16 vCPUs (AMD EPYC, Intel Xeon).", "LDA relaxation in VASP, 4 runs (23 atoms): 65 to 546 s each on 16 vCPUs (AMD EPYC, Intel Xeon).", "LDA forces on displaced atoms in VASP, 5 runs (23 atoms): 91 to 923 s each on 16 vCPUs (AMD EPYC).", "LDA permittivity and Born charges by perturbation theory in VASP (23 atoms): 894 s on 16 vCPUs (AMD EPYC).", "LDA relaxation under constant forces in VASP, 2 runs (23 atoms): 256 to 264 s each on 16 vCPUs (AMD EPYC).", "LDA levels on a fine mesh in VASP (23 atoms): 317 s on 16 vCPUs (AMD EPYC).", "HSE06 single point in VASP, 4 runs (23 atoms): 523 to 658 s each on 32 vCPUs (AMD EPYC, Intel Xeon).", "dielectric-dependent hybrid single point in VASP (23 atoms): 383 s on 32 vCPUs (Intel Xeon).", "a relaxation with the learned potential PET-MAD (23 atoms): 60 s on 8 vCPUs (AMD EPYC)."]}